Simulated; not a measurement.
{"formula": "VWF6", "space_group": "R-3", "property": "effective masses", "method": {"name": "r²SCAN+U without spin–orbit coupling or phonons, as the bare bands' conductivity masses, averaged over each edge's carriers at 300 K", "program": "The DFT code and BoltzTraP2 26.3.1"}, "notes": ["A carrier's mass is the harmonic mean over directions.", "The distance to the next band is the least at one k-point, among the states within 0.1 eV of the edge.", "A density-of-states mass is that of one band with both spins which would hold as many carriers.", "Spin–orbit coupling on its heavy atoms can change the masses markedly.", "The moments are held in their order, which a real crystal may have lost at 300 K. Another order, even of nearly the same energy, can halve or double a heavy mass.", "These masses can depend strongly on the U, and with the same U two codes differed by a quarter in one of our tests. Real carriers in such a crystal may hop as small polarons, which are left out.", "Coordinates of k are in the reciprocal axes of the conventional cell.", "The remaining notes are on the crystal's structure and ground state.", "The gap in r²SCAN+U may be too narrow, but a U on Mo or W can also open a gap in a crystal that is really a metal.", "The magnetic orders were compared without spin–orbit coupling, which is strong on W, and can change which is lowest.", "r²SCAN+U can choose the wrong magnetic order, or give one to a crystal that really has none."], "caution": "Some of these results are doubtful; see the notes after them.", "values": {"electron_mass_mₑ": 2.7, "electron_masses_by_direction_mₑ": {"in the ab plane": 2.7, "along c": 2.7}, "electron_density_of_states_mass_mₑ": 3.0, "effective_density_of_conduction_states_at_300_K_per_cm3": 1.3e+20, "conduction_bottom_at": "zone-boundary point k = (0.5, 0, 0.5)", "distance_to_the_next_conduction_band_of_its_spin_eV": 3.04, "distance_to_the_conduction_bottom_of_the_other_spin_eV": 1.81, "hole_mass_mₑ": 12, "hole_masses_by_direction_mₑ": {"in the ab plane": 14, "along c": 9.2}, "hole_density_of_states_mass_mₑ": 20, "effective_density_of_valence_states_at_300_K_per_cm3": 2.2e+21, "valence_top_at": "near k = (0.45, −0.21, 1.48)", "distance_to_the_next_valence_band_of_its_spin_eV": 0.0, "distance_to_the_valence_top_of_the_other_spin_eV": "over 3"}, "structure": {"cell": {"a": 5.119, "c": 14.388}, "sites": [["V", "3a", 0, 0, 0], ["W", "3b", 0, 0, 0.5], ["F", "18f", 0.0104, 0.3726, 0.2502]], "relaxed_in": "r²SCAN+U (U = 1 eV on V and 3 eV on W)", "starting_structure": "a calculated one from the Alexandria database"}, "ground_state": {"method": "r²SCAN+U", "program": "dft", "energy_above_hull_meV_per_atom": 13, "magnetic_order": "ferromagnetic"}, "notes_on_the_results": {"notes": ["Holes, whose edge lies at a point near k = (0.45, −0.21, 1.48): 13.8 mₑ in the ab plane and 9.22 along c, with a harmonic mean of 11.9. Their density-of-states mass, that of one band with both spins which would hold as many carriers as all their valleys do, is 19.8 mₑ. At the edge's own wavevector, the next band of its spin lies 0.18 eV lower. Among the states within 0.1 eV of the edge, that vertical distance falls to zero. The other spin's edge lies about 5.26 eV lower.", "HSE06 puts the valence top at zone-boundary point k = (0, 0.5, 1), so the holes' masses may differ from these.", "The gap of these bands, 0.55 eV, is well under HSE06's, 1.20, but HSE06 can overstate the gaps of such compounds, so either may be the nearer.", "The real crystal may be a metal, without these band edges."], "on_the_method": {"known_error": "We have no test on magnets or on bands as narrow as its holes', whose masses depend strongly on the functional and the U, and whose real carriers often hop as small polarons."}}, "run_times": {"this_property": ["r²SCAN+U single point with band energies, 6 runs (8 atoms, 8×8×8 k-mesh, spin-polarised): from 8 s (bands at 1 k-point) to 14 s (bands at 320 k-points) on 16 vCPUs (AMD EPYC), summing to 66 s.", "BoltzTraP2, band interpolation and Boltzmann transport (8 atoms, 4 bands, 495 irreducible k-points): 8 s on 4 vCPUs (AMD EPYC).", "Together these used 18 vCPU-minutes."]}}